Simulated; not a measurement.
{"formula": "LaGaO3", "space_group": "Pnma", "property": "point defect", "of": {"defect": "Ga on La's site"}, "method": {"name": "DD-RSH-CAM supercell at one k-point, with the atoms held where r²SCAN left them after a search in PBEsol, and corrected for its size", "program": "VASP 6.6.1, with our DFT code for the band gap and the permittivities, and pydefect 0.10.1 for the correction", "known_error": "This sort of defect wasn't checked systematically, but donors' levels deeper than 0.1 eV were 0.4 eV from measured ones on average, and anion vacancies' 0.2 eV."}, "notes": ["Charges from +2 to −2 were calculated, in a supercell of 80 atoms whose images lie 11.0 Å apart. There, at one mean-value k-point, away from Γ, VASP relaxed 16 defect structures with PBEsol, and then, with r²SCAN, the best at each charge that the defect held. A relaxation stops, often at its first step in the second functional, once it is predicted to gain under 4 meV more in the first or 8 meV in the second, and that gain is counted. One that runs out of steps may have up to 50 meV left. The size correction (after Kumagai and Oba) uses a static permittivity of 25 to 31 by axis.", "The remaining notes are on the crystal's structure and ground state.", "The gap in r²SCAN is typically 20 to 30% too narrow, by our tests."], "caution": "Some of these results are doubtful; see the notes after them.", "structure": {"cell": {"a": 5.501, "b": 7.782, "c": 5.523}, "sites": [["La", "4c", 0.0203, 0.25, 0.4947], ["Ga", "4a", 0, 0, 0], ["O", "4c", -0.0086, 0.25, 0.9307], ["O", "8d", 0.2262, 0.5371, 0.7267]], "relaxed_in": "r²SCAN", "starting_structure": "a measured one from the Crystallography Open Database"}, "values": {"host_band_gap_eV": 6.47, "stable_charges": [2, 0, -2], "transition_levels": [{"charges": "+2/0", "above_valence_band_eV": 1.54, "below_conduction_band_eV": 4.93}, {"charges": "0/-2", "above_valence_band_eV": 4.36, "below_conduction_band_eV": 2.12}]}, "ground_state": {"method": "r²SCAN", "program": "our DFT code", "energy_above_hull_meV_per_atom": 0, "magnetic_order": "none"}, "notes_on_the_results": {"notes": ["VASP then ran DD-RSH-CAM on five of the defect's structures and on the perfect cell, with the atoms held. Those are the states that were stable in r²SCAN or might become so, and the hybrid hasn't tested any other charge. The valence-band top is the perfect cell's highest level, moved by r²SCAN's step from its k-point to the true top, and the gap of 6.5 eV is DD-RSH-CAM's by our DFT code. DD-RSH-CAM's share of exact exchange falls from 100% at short range to 22% at long range, which is the inverse of the crystal's electronic permittivity, and is half way between at 0.3 Å.", "As the Fermi level rises through the gap, the defect's charge goes from +2 to 0, then −2. (+2/0) lies 1.54 eV above the valence-band top and 4.93 eV below the conduction-band bottom. It takes more than one electron at once (negative U), and there the charge +1 lies 0.49 eV higher. (0/−2) lies 4.36 eV above the valence-band top and 2.12 eV below the conduction-band bottom. It takes more than one electron at once (negative U), and there the charge −1 lies 0.19 eV higher.", "Counting from the valence-band top, the study from r²SCAN's energies, in HSE06's gap of 5.4 eV, has (+2/0) at 0.71 eV; (0/−2) at 3.68 eV. That puts (+2/0) 4.70 eV and (0/−2) 1.74 eV below HSE06's conduction-band bottom.", "At a charge of 0, it has 7 O at 1.93 to 2.95 Å, where La had 9 O at 2.41 to 2.94 Å (of which 2 O are now 3.10 Å away), and one O atom has moved 0.7 Å towards the defect's site. At a charge of −2, it has 4 O at 2.36 to 2.80 Å, where La had 9 O at 2.41 to 2.94 Å (of which 5 O are now 2.90 to 3.07 Å away), and lies 0.3 Å off the site. At a charge of +2, it has 7 O at 1.99 to 2.81 Å, where La had 9 O at 2.41 to 2.94 Å (of which 3 O are now 3.15 to 3.38 Å away), and lies 0.7 Å off the site, and one O atom has moved 1.4 Å towards the defect's site.", "At a charge of +2, DD-RSH-CAM leaves a force of 1.1 eV/Å, net of any in the perfect cell, on an atom, so that state might gain up to some tenths of an eV by relaxing.", "An electron that might trap itself beside it wasn't sought. Places off the site weren't searched at a charge of 0, and so small an ion may lie lower at one. This Ga has no valence electron left to give once the defect's charge is 0, so at +2 the further holes are on the host's atoms, some of which may have formed a new bond. Only the nearest neighbours are listed, so longer bonds may be left out.", "In the study in r²SCAN, but for the move of the valence-band top to HSE06's, the last hole at a charge of +2 is bound hardly more deeply, if at all, than one that traps itself in the perfect crystal, which gains 0.43 eV with its self-interaction avoided. So it may belong or pass to the host, and that charge may not be stable. In our tests on nine oxides of Zn, Cd or main-group metals, DD-RSH-CAM's gap was always wider than the measured one, by 0.7 eV on average. So this gap may be too wide, and levels may lie nearer one edge or both than is given."]}, "run_times": {"this_property": ["Our DFT code, r²SCAN DFPT permittivity and Born charges with their ground state (20 atoms, 36 k-points, further k-points of its own for the field's response): 10 s on 16 vCPUs (AMD EPYC).", "Our DFT code, RPA@r²SCAN dielectric matrix at one q-point with its ground state (20 atoms, 2 k-points, 986 empty bands, 150 eV screening cutoff): 18 s on 16 vCPUs (AMD EPYC).", "Our DFT code, DD-RSH-CAM single point (20 atoms, 24 k-points): 72 s on 16 vCPUs (Intel Xeon).", "Our DFT code, DD-RSH-CAM's screened stand-in single point with band energies (20 atoms, 24 k-points, bands at 4 k-points): 4.3 min on 16 vCPUs (AMD EPYC).", "Our DFT code, r²SCAN single point (20 atoms, 36 k-points): 8 s on 4 vCPUs (AMD EPYC).", "Our DFT code, HSE06 single point with band energies (20 atoms, 24 k-points, bands at 4 k-points): 86 s on 16 vCPUs (AMD EPYC).", "Our DFT code, r²SCAN single point with band energies (20 atoms, 72 k-points, bands at 4 k-points): 15 s on 4 vCPUs (AMD EPYC).", "Our DFT code, r²SCAN DFPT Γ-point phonons, permittivity and Born charges with their ground state (20 atoms, 36 k-points, further k-points of its own for the field's response): 46 s on 16 vCPUs (AMD EPYC).", "pydefect, finite-size charge corrections, 29 runs: 2 to 5 s each on 4 vCPUs, summing to 75 s.", "Its runs, timed or not, include those on the perfect crystal, and the semilocal search for the defect's structures."]}}